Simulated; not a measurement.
{"formula": "AgNi2CoF8", "space_group": "Cmmm", "property": "relaxed structure and formation energy", "method": {"name": "r²SCAN+U (U = 2.4 eV on Ni and 2.3 eV on Co)", "program": "dft", "known_error": "On oxides and halides with a U in our tests, it missed measured formation enthalpies by 0.03 eV per atom and volumes by 1% on average. Its competing phases and elements may have used one too. Put on one zero, their energies agreed within 0.13 meV per atom in nine of ten, but about one magnetic run in fifty ended in another state."}, "notes": ["A learned potential took the relaxation's first steps, and DFT finished it. No distortion of lower symmetry was looked for, except any that an order of spins or orbitals brings, so the crystal may be unstable against one.", "The hull is built from a list of measured and predicted phases of these elements, in the same method. Most of those were relaxed by a learned potential and then loosely by DFT, which in a few left the potential's cell as it was.", "The energies of the metals with a U, and of O₂, F₂ and Cl₂, each have a shift that is fitted to measured formation enthalpies.", "In our tests on fluorides of Cr and Co, the method favoured the metal's higher valence by about 0.2 eV per metal atom, which bears on the energy above the hull.", "A label such as F1 counts that element's sites, in the structure's order.", "The formation energy is relative to fcc Ag, Ni's fitted energy, Co's fitted energy and F₂'s fitted energy.", "Our list of phases has no other structure of this formula, so none was compared.", "r²SCAN+U can choose the wrong magnetic order, or give one to a crystal that really has none."], "caution": "Some of these results are doubtful; see the notes after them.", "structure": {"cell": {"a": 6.67, "b": 6.694, "c": 6.491}, "sites": [["Ag", "2a", 0, 0, 0], ["Ni", "4l", 0, 0.5, 0.2586], ["Co", "2d", 0, 0, 0.5], ["F", "4g", 0.3169, 0, 0], ["F", "4h", 0.3048, 0, 0.5], ["F", "8n", 0, 0.2067, 0.2769]], "relaxed_in": "r²SCAN+U (U = 2.4 eV on Ni and 2.3 eV on Co)", "before_relaxation": {"source": "a calculated one from the Alexandria database", "space_group": "Cmmm", "cell": {"a": 6.76, "b": 6.763, "c": 6.594}, "sites": [["Ag", "2a", 0, 0, 0], ["Ni", "4l", 0, 0.5, 0.2594], ["Co", "2d", 0, 0, 0.5], ["F", "4g", 0.3203, 0, 0], ["F", "4h", 0.3035, 0, 0.5], ["F", "8n", 0, 0.2052, 0.282]]}}, "values": {"formation_energy_eV_per_atom": -2.048, "energy_above_hull_meV_per_atom": 36, "band_gap_eV": 0.07, "gap_is_direct": true, "least_direct_gap_eV": 0.07, "density_g_per_cm3": 5.0, "volume_Å3_per_atom": 12.08, "magnetic_order": "ferrimagnetic", "kind_of_order_is_decided_in_this_method": true, "net_moment_μB_per_formula_unit": 0.0, "dimensions_of_bonding": 3, "is_polar": false, "nearest_neighbours_Å": {"Ni–F": 1.97, "Co–F": 2.0, "Ag–F": 2.11}, "neighbours": {"Ag": "6 F (2 at 2.11 and 4 at 2.27 Å) [AgF₆ octahedron, angles 75 to 105°]", "Ni": "6 F (2 at 1.97, 2 at 2.04 and 2 at 2.08 Å) [NiF₆ octahedron, angles 72 to 104°]", "Co": "6 F (4 at 2.00 and 2 at 2.03 Å) [CoF₆ octahedron]", "F1": "2 Ni at 2.08 Å and 1 Ag at 2.11 Å", "F2": "1 Co at 2.03 Å and 2 Ni at 2.04 Å", "F3": "1 Ni at 1.97 Å, 1 Co at 2.00 Å (Ni–F–Co 137°) and 1 Ag at 2.27 Å"}, "shortest_distances_of_other_pairs_Å": {"Ni–Ni": 3.13, "Ag–Co": 3.25, "Ni–Co": 3.68, "Ag–Ni": 3.73}, "lowest_mixture_of_other_formulas": [{"formula": "NiF2", "space_group": "P4_2/mnm", "share_of_atoms": 0.5, "formation_energy_eV_per_atom": -2.309, "structure_is_from": "the Materials Project"}, {"formula": "AgCoF4", "space_group": "P2_1/c", "share_of_atoms": 0.5, "formation_energy_eV_per_atom": -1.86, "structure_is_by_analogy": true}], "energy_above_that_mixture_meV_per_atom": 36}, "notes_on_the_results": {"notes": ["Through its 6 F, Ag shares edges with 2 Co, and corners with 8 Ni. Through its 6 F, Ni shares edges with 2 Ni, and corners with 4 Ag and 4 Co. Through its 6 F, Co shares edges with 2 Ag, and corners with 8 Ni.", "Occupations of the d shells' natural orbitals, out of 1 for each spin, with U = 2.3 eV on Co and 2.4 eV on Ni: Ni, majority 1.00 × 3, 0.99 × 2 and minority 1.00 × 3, 0.11, 0.09; Co, majority 1.00 × 3, 0.99 × 2 and minority 1.00, 0.87, 0.11, 0.10, 0.04.", "The electrons with a U may settle in several states, and this is the lowest that a search found in this cell.", "The band gap is direct, at the zone-boundary point k = (0, 1, 0.5). Both edges of the gap belong to the spin of the negative moments. Here k is in the reciprocal axes of the conventional cell.", "The crystal has moments on Ag, which has no U, and in our tests on such compounds so narrow a gap in r²SCAN+U was typically a seventh of HSE06's."]}, "run_times": {"relaxation_and_ground_state": ["The learned potential PET-OMat, first guess at the structure, which DFT may not use (12 atoms): 12 s on 4 vCPUs (AMD EPYC).", "r²SCAN+U single point, 16 runs (12 atoms): from 7 s (32 k-points, spin-polarised, light settings) to 36 s (256 k-points, spin-polarised) on 4 vCPUs (AMD EPYC), summing to 5.0 min.", "r²SCAN+U single point, 19 runs (spin-polarised): from 9 s (24 atoms, 72 k-points, light settings) to 33 s (24 atoms, 90 k-points, light settings) on 16 vCPUs (AMD EPYC), summing to 5.4 min.", "r²SCAN+U search for the lowest filling of the orbitals, 2 runs (12 atoms, 3×3×3 k-mesh, spin-polarised, light settings): 9 s to 2.2 min each on 4 vCPUs (AMD EPYC).", "r²SCAN+U relaxation, 2 runs (12 atoms, spin-polarised): 17 s (144 k-points, 6 steps) and 29 s (640 k-points, 5 steps) on 16 vCPUs (AMD EPYC).", "r²SCAN+U single point (12 atoms, 72 k-points, spin-polarised): 32 s on 4 vCPUs (AMD EPYC).", "r²SCAN+U single point with band energies, 2 runs (12 atoms, 640 k-points, spin-polarised): 21 s (bands at 16 k-points) and 25 s (bands at 246 k-points) on 16 vCPUs (AMD EPYC).", "Together these used 2.4 vCPU-hours."]}}